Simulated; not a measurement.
{"formula": "Mo2Pd6Pt", "space_group": "C2/m", "property": "plasma frequency and Fermi velocity", "method": {"name": "r²SCAN", "program": "The DFT code and BoltzTraP2 26.3.1", "known_error": "In our tests on 28 metals, its plasma frequencies missed the measured ones by 13% in the median and were mostly too high, most of all in the magnets Fe and FeSn, at 1.7 and 2.6 times the measured."}, "notes": ["BoltzTraP2 interpolated the bands from 3350 irreducible k-points. The sums over the Fermi surface are at 300 K, without spin–orbit coupling. The plasma frequency is Drude's, unscreened. All electrons are taken to have one mean free path λ, which isn't calculated. Correlations that make electrons heavier are left out."], "structure": {"cell": {"a": 11.716, "b": 3.93, "c": 6.162, "beta": 108.53}, "sites": [["Mo", "4i", 0.447, 0, 0.6561], ["Pd", "4i", 0.1075, 0, 0.6649], ["Pd", "4i", 0.2197, 0, 0.337], ["Pd", "4i", 0.3372, 0, 0.0042], ["Pt", "2a", 0, 0, 0]], "relaxed_in": "r²SCAN", "starting_structure": "a calculated one from the Alexandria database"}, "values": {"plasma_frequency_eV": 3.3, "rms_fermi_velocity_1e5_m_per_s": 2.63, "resistivity_times_mean_free_path_1e-16_ohm_m2": 13.3, "lowest_plasma_frequency_eV": 2.75, "highest_plasma_frequency_eV": 3.94, "resistivity_times_mean_free_path_along_best_axis_1e-16_ohm_m2": 9.78, "resistivity_times_mean_free_path_along_worst_axis_1e-16_ohm_m2": 18.6}, "ground_state": {"method": "r²SCAN", "program": "dft", "energy_above_hull_meV_per_atom": 50, "magnetic_order": "none"}, "notes_on_the_results": {"notes": ["The plasma frequency is 3.94 eV along b, 3.10 at 7° from the normal to the bc plane and 2.75 at 7° from c, with a root mean square of 3.30. On their own k-mesh, these sums have 0.90 states per eV and atom at the Fermi level.", "The resistivity times λ is 9.78 × 10⁻¹⁶ Ω m² along b, 14.5 at 3° from a and 18.6 at 3° from the normal to the ab plane, with a harmonic mean of 13.3."]}, "run_times": {"this_property": ["r²SCAN single point with band energies, 11 runs (9 atoms, 360 k-points): from 9 s (bands at 164 k-points) to 30 s (bands at 320 k-points) on 16 vCPUs (AMD EPYC), summing to 3.5 min.", "BoltzTraP2, band interpolation and Boltzmann transport, 3 runs (9 atoms, 7 bands): from 4 s (164 irreducible k-points) to 7 s (1,171 irreducible k-points) on 4 vCPUs (Intel Xeon), summing to 15 s.", "BoltzTraP2, band interpolation and Boltzmann transport (9 atoms, 7 bands, 3,350 irreducible k-points): 29 s on 32 vCPUs (AMD EPYC).", "Together these used 73 vCPU-minutes."]}}